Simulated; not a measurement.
{"property": "capture of carriers at a defect's level", "host": "Hf₀.₅Zr₀.₅O₂ in hafnia's polar orthorhombic form, with Hf and Zr in alternate (001) planes", "formula": "HfZrO4", "space_group": "Pc", "defect": "Ga on a site of Hf next to N on a site of O", "symbol": "Ga_Hf–N_O", "level": "(-1/-2)", "lies_on": "site 2 of O's 4 kinds (2 Hf and 1 Zr at a mean 2.11 Å in the crystal)", "method": "Every value is calculated by DFT, and not measured, in our plane-wave PAW DFT code. Each is under its method's name: the screened hybrid HSE06; DD-r²SCAN, which is r²SCAN with a share of 1/ε∞ = 0.205 of unscreened exact exchange; the middle-range hybrid HISS; or plain r²SCAN, whose gap is too narrow. The cell has 144 sites, on r²SCAN's lattice, with one mean-value k-point and smooth cutoffs centred on 510 eV (HSE06 and HISS) and 540 eV (DD-r²SCAN and r²SCAN). Each charge's start came from a search of many sites, shapes and spins in r²SCAN and HSE06, on an earlier build. HSE06 relaxed those starts. To find two states that a downhill path joins, one charge's structure is then given the other charge and relaxed. Each method relaxed both states at those spins, and followed each along the line through the minima, with closed shells kept unpolarised. Lower electronic states were searched for at both minima's structures, and not at the other points. The points take a looser SCF tolerance than the default, which moved a test's energy by under 0.2 meV. Where the carrier leaves its orbital on the defect, the difference of the two curves is extended as a straight line. Levels have Kumagai and Oba's correction (Phys. Rev. B 89, 195205), and count from that method's own band edges. The ions beyond the cell are added, as a second vibration that a point charge displaces, to the relaxation energies, Huang–Rhys factors, light, barriers and cross-sections. Cross-sections follow Alkauskas, Yan and Van de Walle (Phys. Rev. B 90, 075202), on each method's anharmonic curves. All take HSE06's electron–phonon coupling with the bands within 26 meV of the edge, uncorrected for the cell's charge, and a point charge's Sommerfeld factor at HSE06's harmonic mean mass. That analysis is by our own code. There is no spin–orbit coupling, dispersion term, vibrational entropy or narrowing of the gap by vibrations.", "lab_check": {"result": "This kind missed most of the marks that were set before it was compared with measurements. Only its levels passed. The figures are HSE06's, mostly for Si, Ge and GaN, and no gate oxide or silicon nitride was checked.", "levels": "Passed in HSE06 and DD-r²SCAN, and missed in the other two. 55 of 57 were found, and missed by 0.13 eV on average (10% of the gap), and by up to 0.67. DD-r²SCAN's missed by 0.13, HISS's by 0.18 and r²SCAN's by 0.28. Differences within a host missed by 0.14 eV, which is 90% of their mean size, though those over 0.2 eV had the right sign in 93% of pairs. The only three in oxides (Ga₂O₃ and ZnO) were all about 0.4 eV too shallow (34 to 71% of their depth). HSE06's gaps of GaN and AlN are 8% too narrow, and the other hybrids' 5 to 16% too wide. Oxides' gaps may be further off.", "relaxation_energies": "Missed. 20 were too large by 0.17 eV on average (53% of the measured mean), as an offset and not a factor, and the other hybrids' were larger still. In GaN about 0.07 eV of that comes from how the measured ones are defined. Changes within a host were good to 28%, and those over 0.1 eV had the right sign in 96% of pairs. Ten phonon energies were 37% too low, largely as they leave out the ions beyond the cell.", "light": "Missed. All 16 energies were too low, by 0.45 eV on average (17%; DD-r²SCAN's missed by 12% and HISS's by 11%) and by up to 1.3 in ZnO, though changes over 0.2 eV within a host all had the right sign. Ten widths in GaN were within 11% on average, but their order was unreliable.", "cross_sections": "Missed badly. 30 of 44 got a value. The 16 that release under three times their relaxation energy were off by a median factor of 10, and by up to 10⁵. The other 14 were off by a median factor of about 6,000, and by up to 10¹⁰ or more, nearly all too low, as were all 7 at attractive centres.", "barriers": "Missed. The cross-sections' own had a value for only 11, which missed by 0.02 eV on average, or as much as their size. Of the 16 classical barriers on the curves, 8 were under 0.1 eV, and the rest were 0.12 to 2.3 eV. So a high barrier or a small cross-section here doesn't show that the real capture is slow."}, "known_error": "A random sample, of 69 levels of 25 defects, was repeated in HSE06 in a cell about twice as large, at one k-point. In gaps over 2 eV the levels moved by 0.3% of the gap on average, the relaxation energies by 1.5% of their mean and the barriers by 5% of theirs. In narrower gaps those were 1.3%, 7% and 27%, the last mostly in a few cases. Cross-sections typically moved under twofold, but at worst by over 10⁵ (in Ge). By the later, fuller set of those repeats, about one in nine distances between the minima, and one in seven Huang–Rhys factors, moved by 10% or more. Searching 26 crossings in all coordinates changed their barriers by about 20% of their mean, and lowered 5 by over 0.1 eV. In a small cell, VASP's HSE06 repeated 172 sums of the two relaxation energies to 0.3% of their mean in the wider gaps, and to 0.5% in the narrower. In one more it ended in another electronic state, and was 55% higher. A barrier that rests on an extended curve is rough. Searching 61 defects again, with three times the random moves, found a lower state at 7 of their 183 stable charges (4%).", "definitions": "Q is the mass-weighted distance along the straight line from the higher charge's minimum (x = 0) to the lower's (x = 1). A charge's relaxation energy is its energy at the other's structure above its own minimum. Its phonon energy is from the cell's curvature along Q about that minimum, and its Huang–Rhys factor counts the phonons in its relaxation. A barrier on the curves is the least classical energy at which the two states meet, with the carrier at its band's edge. Tunnelling or a crossing off the line can make a real activation energy far lower, and a repulsive centre's field adds to it. Marcus's is (released − λ)²/4λ, for the mean relaxation energy λ, where the two are within twofold. A capture is inverted if it releases more than the final charge's relaxation energy. Light's energies are vertical ones, between the level and that band's edge. They're given where they lie in the gap and both charges keep the carrier on the defect, and don't show that it glows. A width is at half height, for a Gaussian. It takes one vibration along the line for all those in the cell, and so is narrower than they would give wherever soft and stiff ones both take part. A cross-section is for direct capture by many phonons alone, into one final structure, and is the coefficient over √(3kT/m), with the density-of-states mass. It leaves out capture through excited or hydrogen-like states, other vibrations, Auger capture and light, so a real one can be far larger. The carrier is taken to be in its band, though many oxides trap holes by themselves. A host's atom between the sites, with an empty site beside it, has sometimes just swung aside by about 1 Å, with its bonds whole. A small v is a vacancy.", "notes_with_values_in_HSE06_unless_they_name_another_method": ["In this host HSE06 traps a hole with no defect, about 0.35 eV from its band's edge. So a defect binds one only by as much as its level is deeper than that.", "Some of these results are doubtful; see the notes after them."], "band_gap_eV": {"HSE06": 5.62, "DD-r²SCAN": 6.33, "HISS": 6.49, "r²SCAN": 4.47}, "level_above_valence_band_eV": {"HSE06": 2.65, "DD-r²SCAN": 3.13, "HISS": 3.37, "r²SCAN": 1.92}, "distance_between_the_minima_u½Å": {"HSE06": 2.85, "DD-r²SCAN": 2.9, "HISS": 2.94, "r²SCAN": 2.71}, "longest_move_of_an_atom_Å": {"HSE06": 0.17, "DD-r²SCAN": 0.18, "HISS": 0.17, "r²SCAN": 0.16}, "part_of_each_relaxation_energy_from_ions_beyond_the_cell_eV": 0.29, "states": [{"charge": -1, "net_spin_μB": 1, "structure_in_HSE06": "One Ga lies on a 7-fold site of Hf, with 1 N at 1.95 Å and 5 O at 2.00 to 2.15 Å. One N lies on a 3-fold site of O, with 1 Ga at 1.95 Å, 1 Hf at 2.23 Å, 1 Zr at 2.25 Å and 5 O at 2.66 to 2.88 Å. Those two atoms are 1.95 Å apart.", "relaxation_energy_eV": {"HSE06": 1.31, "DD-r²SCAN": 1.37, "HISS": 1.44, "r²SCAN": 1.19}, "phonon_energy_meV": {"HSE06": 32, "DD-r²SCAN": 32, "HISS": 33, "r²SCAN": 32}, "Huang_Rhys_factor": {"HSE06": 36.0, "DD-r²SCAN": 37.0, "HISS": 39.0, "r²SCAN": 32.0}}, {"charge": -2, "net_spin_μB": 0, "structure_in_HSE06": "One Ga lies on a 7-fold site of Hf, with 1 N at 1.91 Å and 5 O at 1.99 to 2.31 Å. One N lies on a 3-fold site of O, with 1 Ga at 1.91 Å, 1 Zr at 2.03 Å and 1 Hf at 2.09 Å. Those two atoms are 1.91 Å apart.", "relaxation_energy_eV": {"HSE06": 1.3, "DD-r²SCAN": 1.34, "HISS": 1.4, "r²SCAN": 1.2}, "phonon_energy_meV": {"HSE06": 34, "DD-r²SCAN": 35, "HISS": 35, "r²SCAN": 34}, "Huang_Rhys_factor": {"HSE06": 33.0, "DD-r²SCAN": 34.0, "HISS": 35.0, "r²SCAN": 30.0}}], "electron_capture": {"reaction": "Ga_Hf–N_O(-1) + e⁻ → Ga_Hf–N_O(-2)", "centre": "repulsive", "energy_released_eV": {"HSE06": 2.97, "DD-r²SCAN": 3.2, "HISS": 3.13, "r²SCAN": 2.54}, "Marcus's_barrier_eV": {"HSE06": 0.53, "DD-r²SCAN": 0.63, "HISS": 0.51, "r²SCAN": 0.38}, "emitted_light_eV": {"HSE06": 1.67, "DD-r²SCAN": 1.86, "HISS": 1.73, "r²SCAN": 1.34}, "its_width_at_0_K_eV": {"HSE06": 0.54, "DD-r²SCAN": 0.55, "HISS": 0.56, "r²SCAN": 0.53}, "absorbed_light_that_frees_the_carrier_eV": {"HSE06": 4.29, "DD-r²SCAN": 4.57, "HISS": 4.57, "r²SCAN": 3.73}, "direct_multiphonon_cross_section_at_300_K_cm²": {"HSE06": 3.2e-23, "DD-r²SCAN": 2e-24, "HISS": 2.8e-23, "r²SCAN": 2.6e-21}, "its_range_among_the_hybrids_in_decades": 1.2, "in_HSE06": {"coupling_eV_per_u½Å": 0.012, "coupling_taken_at": "Ga_Hf–N_O(-2)", "Sommerfeld_factor_at_300_K": 0.015, "coefficient_at_300_K_cm³_per_s": 2.8e-16, "cross_section_cm²": {"150 K": "under 1e-24", "450 K": 6.7e-22}, "its_activation_energy_near_300_K_eV": 0.18}}, "hole_capture": {"reaction": "Ga_Hf–N_O(-2) + h⁺ → Ga_Hf–N_O(-1)", "centre": "attractive", "energy_released_eV": {"HSE06": 2.65, "DD-r²SCAN": 3.13, "HISS": 3.37, "r²SCAN": 1.92}, "barrier_rests_on_an_extended_curve_in": "HSE06 and r²SCAN", "Marcus's_barrier_eV": {"HSE06": 0.34, "DD-r²SCAN": 0.58, "HISS": 0.67, "r²SCAN": 0.11}, "emitted_light_eV": {"HSE06": 1.33, "DD-r²SCAN": 1.76, "HISS": 1.93, "r²SCAN": 0.74}, "its_width_at_0_K_eV": {"HSE06": 0.56, "DD-r²SCAN": 0.57, "HISS": 0.59, "r²SCAN": 0.53}, "absorbed_light_that_frees_the_carrier_eV": {"HSE06": 3.95, "DD-r²SCAN": 4.47, "HISS": 4.77, "r²SCAN": 3.13}, "doubts_on_the_cross_section": "An attractive centre often captures much faster through its hydrogen-like states.", "direct_multiphonon_cross_section_at_300_K_cm²": {"HSE06": 4.6e-17, "DD-r²SCAN": 1.9e-19, "HISS": 4.6e-20, "r²SCAN": 1.6e-14}, "its_range_among_the_hybrids_in_decades": 3.0, "in_HSE06": {"coupling_eV_per_u½Å": 0.03, "coupling_taken_at": "Ga_Hf–N_O(-1)", "Sommerfeld_factor_at_300_K": 18.0, "coefficient_at_300_K_cm³_per_s": 3.4e-10, "cross_section_cm²": {"150 K": 1.6e-17, "450 K": 1.6e-16}, "its_activation_energy_near_300_K_eV": 0.07}}, "agreement_between_methods": {"the_level_lies": {"in the gap's lower half": "HSE06, DD-r²SCAN and r²SCAN", "in the gap's upper half": "HISS"}, "the_lower_barrier_on_the_curves_is": {"the hole's": "HSE06, DD-r²SCAN and r²SCAN", "the electron's": "HISS"}, "the_electron's_capture_is": {"inverted": "HSE06, DD-r²SCAN, HISS and r²SCAN"}, "the_hole's_capture_is": {"inverted": "HSE06, DD-r²SCAN, HISS and r²SCAN"}, "range_of_λ_among_the_hybrids_as_percent_of_its_mean": 8}, "atoms_in_HSE06": {"orbital_that_takes_the_carrier": "By Löwdin's projections at x = 0.5 and one k-point, which can make like atoms differ, it has 67% on N1 (mostly p) and 6% on Zr1 (mostly d), and 1% on the half of the atoms that is furthest from the defect.", "bonds_and_near_distances_that_change_most_Å_from_-1_to_-2": ["Zr1–N1 2.246 → 2.033", "O10–Zr1 2.305 → 2.515", "O5–Ga1 2.148 → 2.307", "Hf1–N1 2.228 → 2.087", "Zr2–N1 3.187 → 3.051", "Zr1–O9 2.148 → 2.271"], "columns": "atom | place at x = 0, in Å from the defect's middle | move to x = 1, in Å | moments at x = 0 and 1, in μB | Bader charges likewise", "nearest_atoms": ["Ga1 | 0.49 -0.72 0.43 | -0.07 0.09 -0.05 | 0.02 0.00 | 1.97 1.95", "N1 | -0.49 0.72 -0.43 | -0.07 0.03 -0.05 | 0.76 0.00 | -1.24 -1.68", "O1 | 0.92 0.22 2.14 | 0.00 0.00 -0.03 | 0.01 0.00 | -1.35 -1.36", "O2 | -0.95 -1.76 1.44 | 0.00 0.01 -0.01 | 0.00 0.00 | -1.36 -1.37", "O3 | 2.15 0.24 -0.43 | 0.00 0.03 -0.03 | 0.02 0.00 | -1.35 -1.36", "O4 | 1.36 -2.10 -0.95 | -0.03 0.03 0.01 | 0.00 0.00 | -1.38 -1.38", "O5 | 1.66 -2.13 1.56 | 0.01 -0.03 0.01 | 0.00 0.00 | -1.37 -1.36", "Hf1 | -2.25 1.89 0.30 | 0.07 -0.05 -0.02 | 0.02 0.00 | 2.74 2.70", "Zr1 | 0.05 1.87 -2.28 | -0.04 -0.10 0.14 | 0.02 0.00 | 2.70 2.64", "O6 | -1.21 3.23 -0.98 | -0.01 0.04 0.01 | 0.01 0.00 | -1.39 -1.40", "O7 | -3.13 0.22 -0.46 | -0.11 0.01 0.00 | 0.04 0.00 | -1.37 -1.38", "O8 | -1.38 -1.95 -1.13 | -0.04 -0.06 -0.01 | 0.02 0.00 | -1.33 -1.33", "Zr2 | -2.59 -0.80 -2.28 | 0.02 0.05 0.06 | 0.01 0.00 | 2.73 2.73", "O9 | -0.99 3.26 -3.54 | -0.01 -0.01 0.01 | 0.00 0.00 | -1.39 -1.40", "O10 | 1.66 2.93 -3.55 | 0.04 0.04 -0.03 | 0.00 0.00 | -1.39 -1.38"]}, "curves_in_HSE06": {"columns": "x | Q in u½Å | the cell's energy in eV above its own minimum, of Ga_Hf–N_O(-1) | of Ga_Hf–N_O(-2). Brackets mark a point that the curve leaves out, as one charge's electrons are changing their state there or before it, and a dash one that wasn't obtained.", "points": ["-1.59 | -4.54 | 2.615 | 6.076", "-1.18 | -3.36 | 1.408 | 4.373", "-0.78 | -2.21 | 0.603 | 2.978", "-0.37 | -1.06 | 0.139 | 1.840", "0.00 | 0.00 | 0.000 | 1.014", "0.25 | 0.71 | 0.063 | 0.587", "0.50 | 1.43 | 0.252 | 0.269", "0.75 | 2.14 | 0.573 | 0.070", "1.00 | 2.85 | 1.028 | 0.000", "1.36 | 3.87 | 1.916 | 0.156", "1.69 | 4.83 | (2.955) | 0.621", "2.02 | 5.77 | (3.848) | 1.423", "2.35 | 6.71 | – | 2.626"]}, "host_crystal": {"primitive_cell_Å": ["0.0000 5.0511 0.0000", "-0.0077 0.0000 5.0781", "5.2654 0.0000 -0.0080"], "supercell_matrix": [[-2, 1, -1], [1, -2, -1], [-1, -2, 1]], "nearest_image_Å": 12.5, "means_over_directions_in_r²SCAN": {"optical_permittivity": 4.88, "static_permittivity": 23.6, "mean_longitudinal_optical_phonon_meV": 83}, "masses_of_one_band_and_valley_in_HSE06": {"electron": {"density_of_states": 1.8, "harmonic_mean": 1.8}, "hole": {"density_of_states": 2.5, "harmonic_mean": 1.7}}}, "notes_on_the_results": {"notes_with_values_in_HSE06_unless_they_name_another_method": ["Ga_Hf–N_O(-1) is never the lowest charge (a negative U), by at least 0.03 eV: +1 and -2 are equal at 2.36 eV from the valence band's edge, though their lowest states and its own aren't all on one kind of site.", "This Ga_Hf–N_O(-2) lies 0.32 eV above the lowest that was found at that charge, which lies on site 4 of O's 4 kinds (2 Hf and 2 Zr at a mean 2.19 Å in the crystal). The level between the two charges' lowest states, which needs a change of site, is at 2.33 eV from the valence band's edge."]}, "run_times": ["HSE06 relaxation and search for lower electronic states in our DFT code, 4 runs (144 atoms): 31 to 44 s each on one H100.", "HSE06 in our DFT code: both charges' relaxations, the points of both curves, and the searches for lower electronic states (144 atoms): 263 s on one H100.", "HSE06 relaxation of the perfect supercell, and band edges in the primitive cell, in our DFT code (144 atoms): 24 s on one H200.", "HSE06 electron–phonon couplings with the band edges in our DFT code (144 atoms): 141 s on one H100.", "DD-r²SCAN in our DFT code: both charges' relaxations, the points of both curves, and the searches for lower electronic states (144 atoms): 282 s on one H100.", "DD-r²SCAN relaxation of the perfect supercell, and band edges in the primitive cell, in our DFT code (144 atoms): 24 s on one H200.", "HISS in our DFT code: both charges' relaxations, the points of both curves, and the searches for lower electronic states (144 atoms): 310 s on one H100.", "HISS relaxation of the perfect supercell, and band edges in the primitive cell, in our DFT code (144 atoms): 34 s on one H200.", "r²SCAN in our DFT code: both charges' relaxations, the points of both curves, and the searches for lower electronic states (144 atoms): 1,020 s on 32 vCPUs (AMD EPYC 9755).", "r²SCAN relaxation of the perfect supercell, and band edges in the primitive cell, in our DFT code (144 atoms): 17 s on 32 vCPUs (AMD EPYC)."]}